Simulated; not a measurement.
{"formula": "Sb2S3", "space_group": "Pnma", "property": "self-trapping of a carrier as a small polaron", "of": {"carrier": "electron"}, "method": {"name": "r²SCAN+rVV10 supercell at one k-point, searched from several distortions in PBEsol, with the carrier's self-interaction avoided by taking its energy from an orbital of the distorted, neutral cell and its forces from a run with a twentieth of it, and corrected for the cell's size", "program": "VASP 6.6.1, with our DFT code for the permittivities, and pydefect 0.10.1 for the correction", "known_error": "In 34 cases in oxides and halides, of which only three were free holes, it agreed with measurement on whether a carrier traps itself."}, "notes": ["A starting distortion around a single atom was calculated for Sb, and for no other element.", "Only a few of the crystal's bonds and sites were distorted, so a trap elsewhere isn't ruled out.", "The values leave out spin–orbit coupling.", "The remaining notes are on the crystal's structure and ground state.", "The gap in r²SCAN+rVV10 is typically 20 to 30% too narrow, by our tests."], "caution": "The crystal's structure or ground state is in some doubt; see the notes after the results.", "values": {"trapping_energy_eV": 0.0}, "structure": {"cell": {"a": 11.479, "b": 3.842, "c": 11.215}, "sites": [["Sb", "4c", 0.0289, 0.25, 0.1732], ["Sb", "4c", 0.3526, 0.25, 0.965], ["S", "4c", 0.0496, 0.25, 0.6223], ["S", "4c", 0.2045, 0.25, 0.3091], ["S", "4c", 0.376, 0.25, 0.5608]], "relaxed_in": "r²SCAN+rVV10", "starting_structure": "a calculated one from the Materials Project"}, "ground_state": {"method": "r²SCAN+rVV10", "program": "our DFT code", "energy_above_hull_meV_per_atom": 0, "magnetic_order": "none"}, "notes_on_the_results": {"notes": ["The supercell has 60 atoms, and its images lie 11.2 Å apart. In that cell, at one mean-value k-point, away from Γ, VASP relaxed four starting distortions with PBEsol, in which none bound the electron, and then the likeliest of them with r²SCAN+rVV10. In r²SCAN+rVV10, at that k-point, the undistorted cell's lowest empty orbital is 66% on Sb and 34% on S, counting only what lies within spheres about the atoms, which would miss much of it if it is s-like.", "No self-trapped electron was found. Held on and around one Sb (one with 3 S neighbours), it costs 0.27 eV more than a free electron at the conduction-band bottom, and is on the verge of spreading out. So the trapping energy is given as 0. A large polaron, wider than the cell, isn't ruled out.", "The remaining notes are on the crystal's structure and ground state.", "The crystal's relaxation began in space group Pmn2_1 with 20 atoms in the primitive cell, and ended within 0.03 Å of the higher symmetry of space group Pnma.", "Only estimates put some other structures of this formula higher, so one may still be lower. They rest partly on a stored DFT result in ABINIT's r²SCAN, shifted by a fit to the scale of our DFT code's r²SCAN+rVV10, and partly on a structure that a learned potential relaxed, and DFT didn't."]}, "run_times": {"this_property": ["Our DFT code, r²SCAN single point, 2 runs (20 atoms): 13 s (20 k-points) and 20 s (90 k-points) on 4 vCPUs (AMD EPYC).", "Our DFT code, r²SCAN single point with band energies (20 atoms, 20 k-points, bands at 59 k-points): 11 s on 16 vCPUs (AMD EPYC).", "Our DFT code, r²SCAN single point with band energies, 4 runs (20 atoms, 20 k-points): from 13 s (bands at 4 k-points) to 18 s (bands at 16 k-points) on 4 vCPUs (AMD EPYC), summing to 62 s.", "Our DFT code, r²SCAN DFPT Γ-point phonons, permittivity and Born charges with their ground state (20 atoms, 32 k-points, 32-point k-mesh for the density and further k-points of its own for the field's response): 2.4 min on 16 vCPUs (AMD EPYC).", "Our DFT code, r²SCAN DFPT Γ-point phonons with their ground state (20 atoms, 126 k-points): 2.1 min on 16 vCPUs (AMD EPYC).", "pydefect, finite-size charge corrections: 5 s on 4 vCPUs (AMD EPYC)."]}}